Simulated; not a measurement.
{"fragment": "Cu", "formula": "Cu", "face": "θ-CuAl₂(001)", "about": "Part of a network of reactions for the thermal atomic layer deposition of CuAl2 on itself. The slab was cut from the crystal at rev-vdW-DF2's lattice (a = 6.044, c = 4.870 Å), and is 7.1 Å thick, with its lowest 55% of atoms held and Al outermost. In rev-vdW-DF2 it had the lowest surface energy of 29 endings of 9 low-index faces that aren't polar, each in its smallest cell, at chemical potentials midway between those of the film's equilibria with its two neighbouring solids. In rev-vdW-DF2's tests of this slab with Cl, CO and an adatom, a finer k-mesh than the energies' moved an energy of adsorption by up to 0.07 eV (5.8%), a wider cell (where the site was the same) by 0.02 eV (1.8%), and more held layers by 0.10 eV (8.0%), where the percentages are of those energies' mean size. The film is taken to be this form of the crystal, though it may grow in another, or be amorphous.", "method": "Plane-wave PAW DFT. rev-vdW-DF2 made the structures and vibrations, from starts that learned potentials proposed, and r²SCAN+rVV10, optB88-vdW and RPBE are single points on those structures. optB88-vdW is close kin to rev-vdW-DF2, so their agreement shows little, and RPBE has no dispersion, so it binds large fragments too weakly. A star marks what is adsorbed. Each fragment is alone in its cell on a clean face, where a film that grows is crowded and rough. Energies are electronic, with no zero-point energy unless they say so. The slab is Al64Cu24, with its lowest 48 atoms held, in a cell of 1.46 nm² by 22.5 Å, with a dipole correction. Its k-mesh is 3×3 for structures and 3×3 for energies, which are extrapolated from a Gaussian smearing of 0.2 eV. Each energy had a search for lower electronic states. rev-vdW-DF2's also tested for a magnet, and the other methods have spin only where it found one. Free molecules and solids were relaxed in rev-vdW-DF2 too, in cells and meshes of their own, and each method has one cutoff for them and the slab. Atoms count as bonded within 1.22 times the sum of their covalent radii plus 0.1 Å, and hollows of different stacking aren't told apart. Wavenumbers are with the slab held still, so by the reduced mass the stretch of a bond to one of its atoms is too low, by up to about half where that atom is much the lighter.", "search": "The learned potential PET-MAD relaxed 32 starts, which were made by docking it at random sites. Another learned potential relaxed 48 more starts. DFT relaxed 5 of the proposed structures.", "known_errors": ["Against 9 binding energies of H, O and small molecules on Ru, Rh and Ir, derived from measurements, the mean absolute error was 0.33 eV (29% of the mean size) in rev-vdW-DF2, 0.49 (43%) in r²SCAN+rVV10, 0.33 (29%) in optB88-vdW and 0.29 (25%) in RPBE. In rev-vdW-DF2, all of them were too strong. RPBE's error is mostly that of NH₃ and two alkanes, which it binds too weakly or not at all. In rev-vdW-DF2, 7 differences between them of over 0.2 eV (0.61 on average) were 25% off, and 100% had the right sign. So rev-vdW-DF2 missed our pass mark (0.2 eV and 25%, with differences under 50% off and 85% right in sign). Trends between faces are barely tested. No measured case had a halogen, a precursor or a large ligand, or was on Mo or a compound.", "A random 75 early fragments were searched again, about three times as hard and from another seed. In rev-vdW-DF2 that found a state over 0.1 eV lower (3% of a mean formation energy) in 6 of them, by at most 0.8 eV. The larger ones among them had had about 50 to 65 starts on PET-MAD, where later ones have 112."], "formation_energy_eV": {"reaction": "Cu(solid) → Cu*", "rev-vdW-DF2": 0.4, "r²SCAN+rVV10": 0.4, "optB88-vdW": 0.36, "RPBE": 0.32, "range": "0.08 eV, 22% of their mean size (0.04 eV without RPBE)", "signs": "agree"}, "in_rev-vdW-DF2": {"bonded": "Cu to 4 Al and 2 Cu", "bonds_to_the_slab_Å": {"Cu1–Al(s)": [2.35, 2.35, 2.4, 2.54], "Cu1–Cu(s)": [2.54, 2.54]}, "bader_charge_e": -1.17, "work_function_eV": {"clean": 4.06, "with_it": 4.13}, "d_band_centre_of_the_bonded_atoms_when_clean_eV": -3.8, "largest_move_of_a_slab_atom_Å": 0.75, "wavenumbers_cm-1": "98 189 201", "poses_and_their_eV_above_it_on_the_structures_mesh": [["Cu to 4 Al and 2 Cu", 0.0], ["Cu to 4 Al and 1 Cu", 0.05], ["Cu to 6 Al and 2 Cu", 0.08], ["Cu to 4 Al", 0.26]], "structure_Å": "Cu1 0.00 0.00 0.22; Al(s) 0.12 -0.12 -2.32; Cu(s) 2.14 0.78 -0.90; Cu(s) -0.78 -2.14 -0.90; Al(s) -2.31 -0.41 0.40; Al(s) 0.41 2.31 0.40; Al(s) 1.69 -1.69 -0.01"}, "doubts": ["Some of these results are doubtful; see the notes after them."], "notes_on_the_results": {"doubts": ["It moves distant atoms of the slab by up to 0.63 Å, so its energy may include a change of the face itself."]}, "run_times": ["a search for a fragment's poses with the learned potential PET-MAD (89 atoms): 110 s on 16 vCPUs (AMD EPYC).", "relaxations with a learned potential, and not DFT (89 atoms): 7 s on one shared H100.", "rev-vdW-DF2 relaxation of a slab, 6 runs (88 to 89 atoms): 45 to 321 s each on 16 vCPUs (AMD EPYC, Intel Xeon).", "rev-vdW-DF2 single point on a slab, with a search for lower electronic states, 4 runs (88 to 89 atoms): 23 to 345 s each on 16 vCPUs (AMD EPYC).", "r²SCAN+rVV10 single point on a slab, with a search for lower electronic states, 2 runs (88 to 89 atoms): 96 to 127 s each on 16 vCPUs (AMD EPYC).", "optB88-vdW single point on a slab, with a search for lower electronic states, 2 runs (88 to 89 atoms): 29 to 54 s each on 16 vCPUs (AMD EPYC).", "RPBE single point on a slab, with a search for lower electronic states, 2 runs (88 to 89 atoms): 28 to 39 s each on 16 vCPUs (AMD EPYC).", "rev-vdW-DF2 force constants of an adsorbate by finite differences in the DFT code (89 atoms): 138 s on 16 vCPUs (AMD EPYC)."]}